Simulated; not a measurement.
{"formula": "TlZnRuCl6", "space_group": "P312", "property": "orbital make-up of the electronic states", "method": {"name": "r²SCAN+rVV10, with Löwdin's projections of the states", "program": "our DFT code", "known_error": "In our tests on 61 crystals, our DFT code and VASP agreed within 0.05 eV on a centre and 1 point on a share nine times in ten, but another choice of orbitals often changes a share by 10 to 60% of itself, and typically moves a centre by 0.1 eV, or by 0.3 for an early metal's d and 0.7 for a metal's p."}, "notes": ["Our DFT code projects the states on free atoms' orbitals, made orthogonal by Löwdin's method, and our own script averages over energy, so counts and shares are approximate.", "A shell's centre is the mean energy of the middle 80% of its filled states, over all its element's atoms, and its marks are the means around their 10% and 90% points. Its count includes its share of the bonds, so a formally empty shell has one too.", "In our tests against measurement (in arXiv:1505.05245 and arXiv:2007.11150), r²SCAN put the d states of Zn and Cd 1.6 to 3.2 eV too high.", "Energies are from the valence-band top, and states are counted down to −12 eV, or −17 for Tl 6s, Tl 6p, Zn 3d and Cl 3p. A shell may have gaps between its marks, so its centre is a mean and needn't be a level. Weight in a distant band can pull a mark far out, and the centre too.", "The shares of the highest filled and the lowest empty state are means over any states that are degenerate with them. Those within 0.3 eV can differ, since a flatter band nearby can outweigh that state.", "The rest of the states lies in shells that aren't named, such as most elements' outer s, or in no orbital, as between the atoms. Most metals' empty p shells aren't projected on, so their neighbours' counts and shares take in part of that weight.", "These states are calculated without spin–orbit coupling, which would split Tl 6p.", "The remaining notes are on the crystal's structure and ground state.", "Without a U, the gap in r²SCAN+rVV10 of a compound with moments on an open d shell can be several times too narrow.", "The magnetic orders were compared without spin–orbit coupling, which is strong on Ru, and can change which is lowest.", "r²SCAN+rVV10 can choose the wrong magnetic order, or give one to a crystal that really has none."], "caution": "The crystal's structure or ground state is in some doubt; see the notes after the results.", "values": {"filled_shells": {"Tl 6s": {"electrons_per_atom": 2.0, "centre_eV": -3.92, "lower_mark_eV": -6.0, "upper_mark_eV": -1.4}, "Tl 6p": {"electrons_per_atom": 0.7, "centre_eV": null, "lower_mark_eV": null, "upper_mark_eV": -1.5}, "Zn 3d": {"electrons_per_atom": 10.0, "centre_eV": -6.42, "lower_mark_eV": -6.6, "upper_mark_eV": -5.1}, "Ru 4d": {"electrons_per_atom": 6.6, "centre_eV": -2.31, "lower_mark_eV": -5.2, "upper_mark_eV": -0.1}, "Cl 3p": {"electrons_per_atom": 5.4, "centre_eV": -3.42, "lower_mark_eV": -5.5, "upper_mark_eV": -1.7}}, "shares_within_0.3_eV_of_the_valence_band_top_percent": {"Ru 4d": 70, "Cl 3p": 26, "Tl 6p": 1, "Tl 6s": 1, "the rest": 2}, "shares_within_0.3_eV_of_the_conduction_band_bottom_percent": {"Ru 4d": 75, "Cl 3p": 20, "Tl 6p": 1, "Tl 6s": 1, "the rest": 2}, "shares_of_the_highest_filled_state_percent": {"Ru 4d": 66, "Cl 3p": 30, "Tl 6s": 2, "Tl 6p": 1, "the rest": 1}, "shares_of_the_lowest_empty_state_percent": {"Ru 4d": 74, "Cl 3p": 19, "Tl 6p": 2, "Tl 6s": 1, "the rest": 3}}, "structure": {"cell": {"a": 6.238, "c": 6.991}, "sites": [["Tl", "1a", 0, 0, 0], ["Zn", "1d", "1/3", "2/3", 0.5], ["Ru", "1f", "2/3", "1/3", 0.5], ["Cl", "6l", 0.3733, 0.0105, 0.3044]], "relaxed_in": "r²SCAN+rVV10", "starting_structure": "a calculated one from the Alexandria database"}, "ground_state": {"method": "r²SCAN+rVV10", "program": "our DFT code", "energy_above_hull_meV_per_atom": 52, "magnetic_order": "antiferromagnetic", "kind_of_order_is_decided_in_this_method": false}, "notes_on_the_results": {"notes": ["Part of Tl 6p lies far down, among the s bands, which pull its lower mark down to −15.8 eV, and can pull its centre too, which comes out at −6.50 eV, so neither is given as a value.", "The remaining notes are on the crystal's structure and ground state.", "The magnetic order is undecided, since the lowest states are too close to rank with confidence.", "A distortion to a lower symmetry strains the crystal by up to 0.8% and shifts atoms by up to 0.03 Å, which is averaged out in the structure that is given."]}, "run_times": {"this_property": ["Our DFT code, r²SCAN+rVV10 single point with density of states (18 atoms, 108 k-points, 400-point k-mesh for the density of states, spin-polarised): 3.1 min on 16 vCPUs (Intel Xeon)."]}}